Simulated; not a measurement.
{"formula": "C8H14Cl5InN6O3", "space_group": "P-1", "property": "Bader charges", "method": {"name": "r²SCAN+rVV10, with Bader's analysis of the density", "program": "our DFT code", "known_error": "In our tests on over 100 crystals, our DFT code's and VASP's mean charges of an element differed by 0.01 e in the median, and by about 0.3 e at most, in perchlorates, where our DFT code's match a calculation with all the electrons."}, "notes": ["Sites are numbered by element in the order of the structure's list, and are given only where an element's atoms differ by 0.05 e or more.", "A Bader charge is not an oxidation state: in a salt it's usually smaller, and in an alloy it also counts how the atoms share the space.", "Our own script averages the atoms' charges, and gives any maximum of the density on a bond between two like atoms of a non-metal or metalloid to those atoms.", "The remaining notes are on the crystal's structure and ground state.", "In a crystal of molecules, the gap in r²SCAN+rVV10 was typically 35 to 45% narrower than by G₀W₀ in our tests."], "values": {"mean_charges_e": {"In": 1.79, "C": 0.93, "O": -1.25, "N": -1.33, "H": 0.42, "Cl": -0.68}, "charges_of_unlike_sites_e": {"C1": 2.01, "C2": 2.02, "C3": 0.46, "C4": 1.16, "C5": 0.46, "C6": 1.17, "C7": 0.07, "C8": 0.06, "H1": 0.51, "H2": 0.51, "H3": 0.51, "H4": 0.51, "H5": 0.62, "H6": 0.62, "H7": 0.5, "H8": 0.15, "H9": 0.16, "H10": 0.52, "H11": 0.49, "H12": 0.15, "H13": 0.17, "H14": 0.51}, "mean_basin_volumes_Å3": {"In": 13.4, "C": 7.3, "O": 17.0, "N": 14.0, "H": 3.4, "Cl": 31.9}}, "structure": {"cell": {"a": 6.822, "b": 10.424, "c": 12.39, "alpha": 104.35, "beta": 97.89, "gamma": 98.3}, "sites": [["In", "2i", 0.0467, 0.423, 0.264], ["C", "2i", 0.0351, 0.0269, 0.6301], ["C", "2i", 0.0609, 0.8619, 0.1117], ["C", "2i", 0.3341, 0.1799, 0.6341], ["C", "2i", 0.3537, 0.9511, 0.6236], ["C", "2i", 0.3595, 0.0156, 0.1153], ["C", "2i", 0.3789, 0.7864, 0.1033], ["C", "2i", 0.4483, 0.0831, 0.6286], ["C", "2i", 0.4729, 0.9184, 0.1079], ["O", "2i", 0.1192, 0.1617, 0.8865], ["O", "2i", 0.1451, 0.9978, 0.3682], ["O", "2i", 0.24, 0.5782, 0.6501], ["N", "2i", 0.1345, 0.1526, 0.6349], ["N", "2i", 0.1517, 0.9288, 0.6209], ["N", "2i", 0.1602, 0.9878, 0.1162], ["N", "2i", 0.1789, 0.7647, 0.1066], ["N", "2i", 0.4517, 0.8512, 0.6227], ["N", "2i", 0.4794, 0.6873, 0.0995], ["H", "2i", 0.0478, 0.2261, 0.6395], ["H", "2i", 0.0758, 0.0625, 0.1269], ["H", "2i", 0.0743, 0.835, 0.6163], ["H", "2i", 0.1014, 0.6709, 0.1028], ["H", "2i", 0.2272, 0.5071, 0.5793], ["H", "2i", 0.359, 0.5717, 0.7014], ["H", "2i", 0.3793, 0.757, 0.6176], ["H", "2i", 0.3978, 0.2829, 0.6387], ["H", "2i", 0.3677, 0.0603, 0.8919], ["H", "2i", 0.3713, 0.2952, 0.9038], ["H", "2i", 0.4131, 0.5933, 0.0989], ["H", "2i", 0.4215, 0.1195, 0.1215], ["H", "2i", 0.392, 0.8947, 0.3701], ["H", "2i", 0.3986, 0.1335, 0.3795], ["Cl", "2i", 0.1372, 0.4844, 0.8772], ["Cl", "2i", 0.1405, 0.8081, 0.8389], ["Cl", "2i", 0.1876, 0.6569, 0.3827], ["Cl", "2i", 0.1937, 0.3398, 0.4276], ["Cl", "2i", 0.3503, 0.3971, 0.1734]], "relaxed_in": "r²SCAN+rVV10", "starting_structure": "a measured one from the Crystallography Open Database"}, "ground_state": {"method": "r²SCAN+rVV10", "program": "our DFT code", "energy_above_hull_meV_per_atom": 85, "magnetic_order": "none"}, "run_times": {"this_property": ["Our DFT code, r²SCAN+rVV10 single point with Bader charges (74 atoms, 60 k-points): 78 s on 16 vCPUs (Intel Xeon)."]}}